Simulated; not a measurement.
{"formula": "ZrNiPt2", "space_group": "P4/mmm", "property": "electric field gradients and quadrupole couplings", "method": {"name": "r²SCAN", "program": "our DFT code", "known_error": "These runs use's own PAW data, which differ from the ground state's."}, "notes": ["The gradients are for atoms at rest. Vzz is the tensor's principal value of largest size. A coupling is the size of eQVzz/h, for the isotope's tabulated quadrupole moment Q (Stone, IAEA, INDC(NDS)-0833, 2021).", "Spin–orbit coupling is left out, which can move the gradients at and beside Pt. In our tests it moved some heavy elements' by next to nothing, and Bi's in Bi₂Se₃ by over half.", "We haven't compared a gradient at Pt with measurement, so the known error doesn't cover it."], "caution": "Some of these results are doubtful; see the notes after them.", "values": {"sites": {"Zr": {"Vzz_1e21_V_per_m2": -2.65, "asymmetry": 0.0, "isotope": "91Zr", "quadrupole_coupling_size_MHz": 11.3, "highest_NQR_line_MHz": 3.39}, "Ni": {"Vzz_1e21_V_per_m2": -2.34, "asymmetry": 0.0, "isotope": "61Ni", "quadrupole_coupling_size_MHz": 9.17, "highest_NQR_line_MHz": 4.58}, "Pt": {"Vzz_1e21_V_per_m2": 13.1, "asymmetry": 0.8, "Vzz_axis": "along c"}}}, "structure": {"cell": {"a": 3.951, "c": 3.902}, "sites": [["Zr", "1a", 0, 0, 0], ["Ni", "1c", 0.5, 0.5, 0], ["Pt", "2e", 0, 0.5, 0.5]], "relaxed_in": "r²SCAN", "starting_structure": "a calculated one from the Open Quantum Materials Database"}, "ground_state": {"method": "r²SCAN", "program": "our DFT code", "energy_above_hull_meV_per_atom": 24, "magnetic_order": "none"}, "notes_on_the_results": {"notes": ["By Löwdin's projections in our DFT code, Pt's d orbitals hold 8.97 electrons, and dxy + dx²−y² − (dxz + dyz)/2 − dz² is 0.00, with z along the axis of Vzz. These counts move charge from anions to cations, so they compare only between sites with like neighbours, and to about 0.03 electron. A positive imbalance makes Vzz more positive, but uneven p orbitals, which aren't counted, often outweigh it.", "The gradient at Pt is what is left of large parts that cancel.", "The gradient at Ni is less sure than the known error says. In our repeats of gradients over 0.3 × 10²¹ V/m² that passed our other checks, our DFT code's and VASP's sizes differed by over a quarter at 17 of 48 sites of Ni, against 4% of the sites of most other elements.", "At Zr and Ni, a coarser mesh of k-points may change the gradient by up to a quarter, or by 0.04 × 10²¹ V/m² where it is small.", "The remaining notes are on the crystal's structure and ground state.", "The crystal lies 24 meV per atom above another structure of this formula, one from our own calculations in space group Cmcm."]}, "run_times": {"this_property": ["Our DFT code, r²SCAN single point with electric field gradients (4 atoms, 15,680 k-points): 63 s on 4 vCPUs (Intel Xeon).", "Our DFT code, r²SCAN single point with electric field gradients on a coarser k-mesh as a check (4 atoms, 6,300 k-points): 32 s on 4 vCPUs (Intel Xeon).", "Our DFT code, r²SCAN single point (4 atoms, 3,528 k-points): 23 s on 4 vCPUs (AMD EPYC).", "Together these used 7.9 vCPU-minutes."]}}